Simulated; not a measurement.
{"formula": "ThNF", "space_group": "R-3m", "property": "phonon spectrum", "method": {"name": "harmonic phonons by finite displacements in r²SCAN", "program": "The DFT code for the forces and phonopy 4.13 for the interpolation, with our own scripts for the force constants and sums", "known_error": "In our tests of r²SCAN on insulators without moments, the highest optical frequency at Γ, without any longitudinal shift, was typically 1.3% from the measured one (91 crystals) and the entropy at 298 K 1.2% (62), with nine in ten within about 6 and 4%, but one soft polar mode was 30% too low."}, "notes": ["The force constants are from frozen waves at 8 distinct wavevectors, on a superlattice that is at least 16 Å across.", "The LO–TO splitting is from Born charges and ε∞ found by perturbation theory with r²SCAN.", "The optical frequencies at Γ are without the shift of the longitudinal modes.", "The sums over the modes are given whether or not the crystal survives to each temperature, and leave out anharmonicity and thermal expansion.", "An instability between the calculated wavevectors could be missed, as could a weak one to a uniform strain.", "The Debye temperature is that of a Debye spectrum with the same mean frequency, and can lie far from the usual one, which rests on the sound waves.", "The dispersion's lines are in the reciprocal axes of the conventional cell, and run from Γ up to the wave that doubles the primitive cell. A point with * is interpolated, which is least sure for the lowest branches, and can make a real mode imaginary. At ζ = 0 the longitudinal modes have their shift for that direction.", "Wavevectors q are in the reciprocal axes of the conventional cell.", "The vibrations are calculated without spin–orbit coupling, which can shift them with such heavy atoms.", "The remaining notes are on the crystal's structure and ground state.", "The gap in r²SCAN is typically 20 to 30% too narrow, by our tests."], "values": {"has_imaginary_modes": false, "highest_frequency_cm-1": 632, "optical_frequencies_at_gamma_cm-1": [99, 99, 170, 207, 207, 211, 267, 267, 301, 405, 405, 459, 459, 495, 560], "highest_longitudinal_frequency_at_gamma_cm-1": 629, "frequencies_at_zone_boundary_cm-1": {"q = (0, 0, 3/2)": [46, 46, 89, 92, 92, 150, 208, 208, 262, 262, 296, 372, 408, 408, 459, 459, 494, 629], "q = (0, 1/2, 1)": [85, 93, 114, 118, 169, 175, 199, 204, 213, 274, 285, 297, 353, 404, 418, 463, 596, 623], "q = (1/2, 0, 1/2)": [87, 116, 123, 125, 168, 175, 197, 203, 224, 267, 270, 281, 354, 399, 428, 462, 591, 629]}, "dispersion_cm-1": {"(ζ, 0, 0)": {"ζ = 0": [0, 0, 0, 99, 99, 170, 207, 211, 259, 267, 267, 301, 405, 459, 459, 495, 560, 627], "ζ = 3/8*": [79, 94, 114, 132, 163, 168, 188, 205, 221, 267, 276, 296, 361, 390, 445, 465, 598, 623], "ζ = 3/4": [64, 72, 105, 109, 153, 165, 197, 201, 209, 276, 282, 291, 381, 414, 458, 462, 583, 631], "ζ = 9/8*": [50, 54, 77, 98, 119, 159, 204, 206, 248, 265, 290, 305, 403, 440, 457, 465, 544, 625], "ζ = 3/2": [85, 93, 114, 118, 169, 175, 199, 204, 213, 274, 285, 297, 353, 404, 418, 463, 596, 623]}, "(ζ, ζ, 0)": {"ζ = 0": [0, 0, 0, 99, 99, 170, 207, 211, 259, 267, 267, 301, 405, 459, 459, 495, 560, 627], "ζ = 1/6*": [71, 73, 109, 124, 152, 162, 200, 206, 206, 268, 278, 304, 381, 396, 455, 470, 602, 615], "ζ = 1/4": [90, 114, 115, 147, 168, 173, 184, 188, 208, 274, 280, 296, 346, 383, 429, 479, 610, 611], "ζ = 1/3*": [103, 106, 132, 148, 169, 172, 184, 205, 206, 270, 277, 283, 332, 393, 406, 484, 612, 613], "ζ = 1/2": [85, 93, 114, 118, 169, 175, 199, 204, 213, 274, 285, 297, 353, 404, 418, 463, 596, 623]}, "(0, 0, ζ)": {"ζ = 0": [0, 0, 0, 99, 99, 170, 207, 207, 267, 267, 301, 369, 405, 405, 459, 459, 495, 629], "ζ = 3/8*": [17, 17, 31, 98, 98, 168, 207, 207, 266, 266, 300, 370, 405, 405, 459, 459, 495, 629], "ζ = 3/4*": [32, 32, 60, 96, 96, 161, 207, 207, 264, 264, 299, 371, 406, 406, 459, 459, 494, 629], "ζ = 9/8*": [42, 42, 81, 93, 93, 154, 207, 207, 263, 263, 297, 371, 407, 407, 459, 459, 494, 629], "ζ = 3/2": [46, 46, 89, 92, 92, 150, 208, 208, 262, 262, 296, 372, 408, 408, 459, 459, 494, 629]}}, "density_of_states": {"bin_width_cm-1": 40, "percent_of_modes": [0, 4, 14, 6, 14, 11, 10, 7, 3, 6, 5, 8, 1, 0, 3, 8]}, "mean_frequency_cm-1": 282, "mean_frequency_by_element_cm-1": {"Th": 131, "N": 464, "F": 250}, "debye_temperature_of_the_mean_frequency_K": 540, "widest_gap_cm-1": 0, "zero_point_energy_meV_per_atom": 52.4, "vibrational_free_energy_meV_per_atom": {"50 K": 52, "100 K": 50, "200 K": 38, "298 K": 17, "600 K": -86, "1000 K": -279}, "vibrational_entropy_J_per_K_mol_atoms": {"50 K": 1.8, "100 K": 6.7, "200 K": 16.4, "298 K": 24.2, "600 K": 39.9, "1000 K": 52.3}, "isochoric_heat_capacity_J_per_K_mol_atoms": {"50 K": 4.0, "100 K": 10.4, "200 K": 17.7, "298 K": 20.9, "600 K": 23.8, "1000 K": 24.5}, "isochoric_specific_heat_at_298_K_J_per_g_K": 0.236, "mean_on_site_force_constant_N_per_m": {"Th": 288, "N": 189, "F": 76}, "rms_displacement_along_one_axis_at_298_K_Å": {"Th": 0.058, "N": 0.073, "F": 0.093}, "rms_displacement_along_one_axis_at_0_K_Å": {"Th": 0.026, "N": 0.054, "F": 0.062}, "rms_displacement_by_axis_at_298_K_Å": {"Th": {"c": 0.059, "perpendicular to c": 0.058}, "N": {"c": 0.075, "perpendicular to c": 0.073}, "F": {"c": 0.09, "perpendicular to c": 0.094}}}, "structure": {"cell": {"a": 4.008, "c": 20.323}, "sites": [["Th", "6c", 0, 0, 0.2387], ["N", "6c", 0, 0, 0.1223], ["F", "6c", 0, 0, 0.3681]], "relaxed_in": "r²SCAN", "starting_structure": "a calculated one from the Materials Project"}, "ground_state": {"method": "r²SCAN", "program": "dft", "energy_above_hull_meV_per_atom": 0, "magnetic_order": "none"}, "notes_on_the_results": {"notes": ["The zone's boundary is listed only where a wave doubles the cell. The softest mode there has 94% of its kinetic energy on Th, and moves the atoms mostly perpendicular to c. Th moves furthest.", "The spectrum has no gap wider than 6 cm⁻¹."]}, "run_times": {"this_property": ["r²SCAN single point, 22 runs: from 8 s (6 atoms, 256 k-points) to 42 s (12 atoms, 128 k-points) on 4 vCPUs (AMD EPYC), summing to 11 min.", "r²SCAN single point, 22 runs (24 atoms, 64 k-points): 18 to 29 s each on 16 vCPUs (AMD EPYC), summing to 8.3 min.", "r²SCAN DFPT permittivity and Born charges with their ground state (6 atoms, 196 k-points, further k-points of its own for the field's response): 18 s on 4 vCPUs (AMD EPYC).", "phonopy, phonon spectrum and thermal properties from given force constants (6 atoms): 2 s on 4 vCPUs (Intel Xeon).", "phonopy, phonon density of states from given force constants (6 atoms): 2 s on 4 vCPUs (Intel Xeon).", "phonopy, phonon dispersion from given force constants (6 atoms): 1 s on 4 vCPUs (Intel Xeon).", "Together these used 2.9 vCPU-hours."]}}